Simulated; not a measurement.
{"formula": "La2GaAl2", "space_group": "C2/m", "property": "relaxed structure and formation energy", "method": {"name": "r²SCAN", "program": "dft", "known_error": "On alloys and other crystals with few anions or none in our tests, it missed measured formation enthalpies by 0.05 eV per atom and volumes by 1.5% on average. Its competing phases and elements may have used any of our builds. Put on one zero, their energies agreed within 0.13 meV per atom in nine of ten, but about one magnetic run in fifty ended in another state."}, "notes": ["A learned potential took the relaxation's first steps, and DFT finished it. No distortion of lower symmetry was looked for, except any that an order of spins or orbitals brings, so the crystal may be unstable against one.", "The hull is built from a list of measured and predicted phases of these elements, in the same method. Most of those were relaxed by a learned potential and then loosely by DFT, which in a few left the potential's cell as it was.", "The states at the Fermi level are averaged over about 0.1 eV.", "A label such as La1 counts that element's sites, in the structure's order.", "The formation energy is relative to double hcp La, α-Ga and fcc Al.", "Our list of phases has no other structure of this formula, so none was compared."], "structure": {"cell": {"a": 11.75, "b": 4.384, "c": 11.503, "beta": 117.31}, "sites": [["La", "4i", 0.1165, 0, 0.4076], ["La", "4i", 0.2866, 0, 0.8534], ["Ga", "4i", 0.4418, 0, 0.1877], ["Al", "4i", 0.033, 0, 0.9093], ["Al", "4i", 0.392, 0, 0.384]], "relaxed_in": "r²SCAN", "before_relaxation": {"source": "a calculated one from the Alexandria database", "space_group": "C2/m", "cell": {"a": 11.689, "b": 4.404, "c": 11.528, "beta": 117.96}, "sites": [["La", "4i", 0.1159, 0, 0.4084], ["La", "4i", 0.2872, 0, 0.8528], ["Ga", "4i", 0.4403, 0, 0.1873], ["Al", "4i", 0.0343, 0, 0.9104], ["Al", "4i", 0.3897, 0, 0.3839]]}}, "values": {"formation_energy_eV_per_atom": -0.555, "energy_above_hull_meV_per_atom": 46, "cohesive_energy_eV_per_atom": 4.13, "band_gap_eV": 0.0, "states_at_fermi_level_per_eV_per_atom": 0.63, "unenhanced_sommerfeld_coefficient_mJ_per_K2_per_mol_of_atoms": 1.49, "density_g_per_cm3": 5.07, "volume_Å3_per_atom": 26.32, "magnetic_order": "none", "dimensions_of_bonding": 3, "is_polar": false, "nearest_neighbours_Å": {"Al–Al": 2.54, "Ga–Al": 2.54, "La–Al": 3.24}, "neighbours": {"La1": "6 Al at 3.24 to 3.37 Å, 2 Ga at 3.26 Å and 2 La at 3.61 Å", "La2": "7 Al (1 at 3.33, 4 at 3.38 and 2 at 3.45 Å) and 4 Ga (2 at 3.33, 1 at 3.42 and 1 at 3.43 Å)", "Ga": "3 Al (2 at 2.54 and 1 at 2.58 Å) and 6 La at 3.26 to 3.43 Å", "Al1": "1 Al at 2.54 Å, 2 Ga at 2.54 Å and 6 La at 3.24 to 3.45 Å", "Al2": "1 Ga at 2.58 Å, 1 Al at 2.71 Å (Ga–Al–Al 112°) and 7 La at 3.28 to 3.38 Å"}, "lowest_mixture_of_other_formulas": [{"formula": "LaGaAl", "space_group": "P-6m2", "share_of_atoms": 0.6, "formation_energy_eV_per_atom": -0.691, "structure_is_by_analogy": true}, {"formula": "LaAl", "space_group": "Cmcm", "share_of_atoms": 0.4, "formation_energy_eV_per_atom": -0.466, "structure_is_from": "the Materials Project"}], "energy_above_that_mixture_meV_per_atom": 46}, "notes_on_the_results": {"notes": ["No lower state came from starting with parallel or opposed spins."]}, "run_times": {"relaxation_and_ground_state": ["The learned potential PET-MAD, first guess at the structure, which DFT may not use (10 atoms): 10 s on 4 vCPUs (AMD EPYC).", "r²SCAN single point, 4 runs (10 atoms): from 13 s (128 k-points, light settings) to 28 s (40 k-points, spin-polarised) on 4 vCPUs (AMD EPYC), summing to 70 s.", "r²SCAN single point, 9 runs: from 9 s (10 atoms, 135 k-points, spin-polarised, light settings) to 23 s (20 atoms, 90 k-points, spin-polarised, light settings) on 16 vCPUs (AMD EPYC), summing to 2.4 min.", "r²SCAN relaxation (10 atoms, 196 k-points, 8 steps): 25 s on 16 vCPUs (AMD EPYC).", "r²SCAN single point with band energies (10 atoms, 200 k-points, bands at 281 k-points): 20 s on 16 vCPUs (AMD EPYC).", "Together these used 55 vCPU-minutes."]}}